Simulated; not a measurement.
{"material": "amorphous Ge₃₇Sb₁₉Se₄₄", "family": "selector and phase-change alloys", "design": {"base": "Se", "second": "Sb", "second_percent": 19, "third": "Ge", "third_percent": 37, "fourth": null, "fourth_percent": 0}, "nominal_atomic_percent": {"Ge": 37.0, "Sb": 19.0, "Se": 44.0}, "method": "One cell of this glass, which learned potentials quenched from the melt and DFT then relaxed. One cell's values scatter about the glass's. The melts were cooled under a load, which was chosen to bring six trial glasses near their measured densities. So fast a quench leaves more disorder than a real glass has, and the composition may really crystallise or unmix. VASP then calculated the cells in r²SCAN+rVV10 at one k-point, without spin. A cell counts as relaxed if no force is over 0.15 eV/Å. A learned potential proposes how the ions follow a strain or a field, and directions in which it slides are pinned. That can leave one cell's modulus a fifth too high. The moduli are Voigt's averages, an upper bound. Neighbours are counted within 0.4 Å of the sum of their covalent radii but not across four-membered rings, and their means are over the atoms. The mean bond length averages each kind of bond's median. The formation energy is from the elements' crystals and molecules, whose runs had their own cutoff and k-meshes, with no correction. The electrons' responses are plain r²SCAN's. The spectrum is of independent electrons on a finer mesh, with the empty bands raised by HSE06's shift. Tauc's line is fitted where α is 100,000 to 400,000 per cm. The index is at 1550 nm, from that spectrum alone. The index leaves out the defects' absorption, below the Tauc gap or under 0.25 eV in r²SCAN. A nearly gapless cell's index can be a fifth from the others'.", "check_against_measurements": {"summary": "Against measurements on chalcogenide films and glasses, this method's mean error, and its root-mean-square error in a change, were: density 3% low and 4% (32 cases, and 1 with no value); Young's modulus 14% low and 20% (32 cases); index 7% high and 11% (18 cases); dielectric constant κ 4% high and 24% (8 cases, and 2 with no value); Tauc gap 22% low and 29% (27 cases). Over amorphous materials of all sorts, they were 1% high and 2% for 50 bond lengths, and 1% high and 13% for 53 coordination numbers. Between like materials the Tauc gap did no better than predicting no change. There were too few cases to judge dielectric constant κ. No formation energy or thermal conductivity was compared.", "properties": {"density": {"bar": "met", "least_change_taken_as_resolved": "10%"}, "Young's modulus": {"bar": "missed, with an error in a change of 20%, against a bar of 13% and 44% for predicting no change", "least_change_taken_as_resolved": "22%"}, "refractive index": {"bar": "missed, with an error in a change of 11%, against a bar of 3.5% and 22% for predicting no change", "least_change_taken_as_resolved": "13%"}, "mean bond length": {"bar": "missed, with an error in a change of 2.7% among films, against a bar of 2% and 22% for predicting no change", "least_change_taken_as_resolved": "4%"}, "mean coordination number": {"bar": "missed, with an error in a change of 13% (15% among films), against a bar of 10% and 69% for predicting no change", "least_change_taken_as_resolved": "17%"}}, "failed": {"Tauc gap, between like materials": "an error in a change of 29%, against a bar of 9% and 24% for predicting no change"}}, "atoms_in_the_cell": {"Ge": 36, "Sb": 18, "Se": 43}, "density_g_per_cm3": 5.042, "youngs_modulus_gpa": 31.529, "mean_coordination": 2.948, "mean_bond_length_angstrom": 2.533, "formation_energy_ev_per_atom": -0.095, "static_dielectric_constant": 23.406, "refractive_index": 3.739, "tauc_gap_ev": 0.723, "bulk_modulus_gpa": 22.111, "shear_modulus_gpa": 12.488, "electronic_dielectric_constant": 11.911, "hse06_gap_between_levels_at_gamma_ev": 1.049, "failures": [], "structure_from_the_learned_potential": {"cubic_cell_side_angstrom": 13.924, "positions_angstrom": {"Ge": [[6.718, 7.383, 10.735], [0.883, 9.966, 13.756], [11.29, 6.35, 7.926], [7.844, 8.744, 8.804], [7.04, 8.674, 5.077], [5.371, 12.541, 8.797], [9.46, 13.208, 9.836], [11.2, 10.291, 8.742], [3.769, 9.674, 10.072], [13.654, 4.914, 11.155], [3.037, 1.289, 12.831], [13.073, 1.985, 4.192], [2.29, 6.981, 4.373], [4.77, 6.875, 7.935], [4.063, 11.781, 1.825], [2.714, 11.638, 13.705], [4.191, 4.442, 11.402], [7.509, 1.4, 2.975], [0.518, 3.869, 3.365], [5.54, 0.192, 4.015], [9.898, 5.713, 11.505], [12.524, 8.74, 3.53], [6.592, 13.783, 6.937], [5.016, 10.322, 5.293], [12.144, 6.495, 4.402], [0.031, 11.833, 10.997], [5.339, 3.832, 13.67], [12.372, 12.162, 2.841], [0.425, 4.001, 7.011], [9.22, 2.519, 9.546], [9.487, 0.388, 4.224], [2.588, 4.376, 8.18], [0.379, 5.569, 5.089], [12.674, 10.95, 0.679], [10.093, 11.786, 11.703], [9.216, 10.172, 2.575]], "Sb": [[6.888, 9.219, 1.484], [6.598, 13.679, 13.098], [1.219, 9.07, 3.04], [2.897, 12.72, 7.636], [10.698, 0.014, 6.635], [2.072, 13.458, 10.348], [9.151, 11.714, 7.628], [12.236, 12.893, 12.826], [4.231, 12.002, 11.516], [8.415, 1.756, 6.645], [13.558, 2.394, 12.154], [11.147, 8.806, 1.24], [12.286, 10.829, 5.159], [8.002, 3.97, 0.496], [2.157, 6.276, 11.575], [4.267, 5.202, 3.413], [1.579, 10.117, 7.602], [13.39, 4.791, 1.091]], "Se": [[0.93, 11.209, 5.299], [10.779, 2.404, 3.759], [10.001, 12.545, 2.281], [2.112, 6.611, 9.001], [4.713, 1.714, 0.697], [12.694, 4.514, 8.797], [1.501, 13.639, 0.07], [4.926, 1.372, 5.99], [8.427, 1.35, 0.655], [5.671, 10.11, 8.372], [13.806, 0.12, 2.925], [9.293, 9.629, 4.928], [11.18, 0.919, 9.623], [11.248, 5.496, 2.424], [3.21, 2.818, 9.868], [3.352, 8.328, 6.121], [7.246, 7.116, 6.888], [12.064, 6.513, 12.05], [2.752, 3.079, 3.406], [1.308, 7.83, 0.687], [9.562, 3.434, 11.934], [7.204, 3.735, 3.115], [4.801, 8.284, 11.85], [7.634, 0.707, 10.365], [12.463, 8.392, 7.851], [3.369, 13.294, 3.491], [6.339, 12.318, 1.436], [4.265, 5.706, 0.809], [10.564, 9.589, 10.897], [13.79, 1.75, 6.516], [13.107, 11.789, 8.732], [4.348, 4.776, 6.673], [12.114, 2.667, 0.351], [0.531, 9.529, 11.435], [10.432, 5.688, 5.844], [1.717, 3.307, 13.409], [8.253, 7.022, 12.641], [8.142, 11.438, 12.939], [9.33, 6.025, 9.192], [6.055, 5.158, 10.002], [7.183, 7.222, 3.15], [4.57, 9.623, 2.8], [6.948, 12.372, 4.927]]}}, "structure_relaxed_by_dft": {"cubic_cell_side_angstrom": 13.927, "positions_angstrom": {"Ge": [[6.75, 7.431, 10.793], [0.877, 9.954, 13.783], [11.312, 6.343, 7.964], [7.874, 8.803, 8.853], [7.003, 8.731, 5.104], [5.373, 12.684, 8.883], [9.591, 13.215, 9.789], [11.232, 10.231, 8.698], [3.822, 9.589, 10.0], [13.604, 4.832, 11.144], [3.092, 1.383, 12.792], [13.07, 1.941, 4.225], [2.251, 6.935, 4.428], [4.618, 7.058, 7.984], [4.125, 11.819, 1.783], [2.667, 11.651, 13.755], [4.312, 4.416, 11.39], [7.563, 1.408, 2.905], [0.5, 3.827, 3.34], [5.56, 0.265, 3.954], [9.911, 5.753, 11.532], [12.569, 8.686, 3.497], [6.567, 13.83, 6.926], [5.055, 10.451, 5.285], [12.104, 6.462, 4.418], [13.857, 11.847, 11.038], [5.399, 3.815, 13.692], [12.198, 12.103, 2.84], [0.479, 3.923, 7.023], [9.521, 2.601, 9.492], [9.447, 0.551, 4.364], [2.61, 4.369, 8.199], [0.332, 5.494, 5.1], [12.65, 10.859, 0.724], [10.006, 11.759, 11.683], [9.24, 10.062, 2.523]], "Sb": [[6.889, 9.148, 1.469], [6.443, 13.449, 12.834], [1.281, 9.046, 3.033], [2.849, 12.82, 7.75], [10.814, 13.912, 6.678], [1.95, 13.533, 10.427], [9.186, 11.72, 7.605], [12.11, 12.82, 12.94], [4.091, 11.941, 11.526], [8.498, 1.718, 6.679], [13.465, 2.329, 12.253], [11.181, 8.669, 1.202], [12.282, 10.75, 5.158], [8.057, 3.938, 0.541], [2.152, 6.076, 11.702], [4.249, 5.195, 3.412], [1.58, 10.175, 7.62], [13.301, 4.836, 1.121]], "Se": [[0.916, 11.253, 5.311], [10.824, 2.604, 4.122], [9.851, 12.393, 2.192], [1.986, 6.518, 9.111], [4.735, 1.718, 0.689], [12.615, 4.395, 8.729], [1.502, 13.718, 0.026], [4.98, 1.49, 5.917], [8.422, 1.331, 0.639], [5.73, 10.262, 8.405], [13.639, 0.062, 2.874], [9.303, 9.566, 4.886], [11.42, 0.85, 9.518], [11.124, 5.503, 2.44], [3.354, 2.789, 9.814], [3.306, 8.356, 6.118], [7.113, 7.207, 6.965], [12.106, 6.546, 11.99], [2.745, 3.06, 3.362], [1.4, 7.81, 0.682], [9.598, 3.482, 11.952], [7.187, 3.734, 3.125], [4.827, 8.324, 11.896], [7.86, 0.83, 10.279], [12.606, 8.318, 8.018], [3.394, 13.355, 3.412], [6.392, 12.281, 1.287], [4.3, 5.71, 0.802], [10.704, 9.606, 10.92], [0.088, 1.661, 6.482], [13.142, 11.76, 8.704], [4.348, 4.925, 6.713], [12.061, 2.666, 0.468], [0.592, 9.568, 11.444], [10.327, 5.875, 5.895], [1.636, 3.345, 13.441], [8.286, 7.061, 12.7], [7.778, 11.192, 12.264], [9.337, 6.112, 9.211], [6.103, 5.222, 9.991], [7.051, 7.214, 3.223], [4.593, 9.672, 2.808], [6.92, 12.382, 4.885]]}}, "run_times": ["melt and quench on a learned NEP in LAMMPS, and an anneal on PET-MAD-S 1.6, 6 runs (97 to 103 atoms): 877 to 1,572 s each on 4 vCPUs (AMD EPYC, Intel Xeon).", "r²SCAN+rVV10 relaxation in VASP, 6 runs (97 to 103 atoms): 334 to 1,064 s each on 16 vCPUs (AMD EPYC, Intel Xeon).", "r²SCAN response to a field in VASP, 4 runs (97 to 103 atoms): 1,670 to 3,244 s each on 16 vCPUs (AMD EPYC, Intel Xeon).", "r²SCAN+rVV10 elastic constants in VASP, 6 runs (97 to 103 atoms): 780 to 2,370 s each on 16 vCPUs (AMD EPYC, Intel Xeon).", "HSE06 levels in VASP, 4 runs (97 to 103 atoms): 118 to 219 s each on 16 vCPUs (AMD EPYC, Intel Xeon).", "r²SCAN optical spectrum in VASP, 4 runs (97 to 103 atoms): 357 to 563 s each on 16 vCPUs (Intel Xeon).", "r²SCAN+rVV10 force constants in VASP, 3 runs (97 to 103 atoms): 620 to 695 s each on 16 vCPUs (AMD EPYC, Intel Xeon)."]}